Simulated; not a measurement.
{"formula": "V5CrSi2", "space_group": "P-4m2", "property": "surface energy and work function", "of": {"face": "(0 0 1)", "terminations": ["V2Si, with Cr at 1.16 Å beneath it as cut", "V, with V2Si at 1.16 Å beneath it as cut"]}, "method": {"name": "r²SCAN on a slab", "program": "dft"}, "notes": ["The cut breaks 37.0 V–V (2.84 to 2.85 Å), 27.8 V–Si (2.60 Å) and 4.6 V–Cr (2.32 Å) bonds per nm², for the two new faces together.", "The slab's two sides differ, so its energy and stress are their means, and any pair of numbers is in the order of the terminations.", "The slab is bare and stoichiometric. A learned potential (PET-OMat) chose its cut and starting positions, from which r²SCAN relaxed it, with its middle held.", "The remaining notes are on the crystal's structure and ground state.", "r²SCAN puts the magnetic metals Cr, Fe and Co too low in energy beside many of their compounds, so one that has been made can seem unstable, most of all where that element is among its competing phases.", "r²SCAN can give a metal moments that are too large, or that the real one lacks, and can choose the wrong order."], "caution": "Some of these results are doubtful; see the notes after them.", "structure": {"cell": {"a": 4.648, "c": 4.649}, "sites": [["V", "1a", 0, 0, 0], ["V", "4k", 0.2525, 0.5, 0.2506], ["Cr", "1d", 0, 0, 0.5], ["Si", "2g", 0, 0.5, 0.7506]], "relaxed_in": "r²SCAN", "starting_structure": "a calculated one from the Open Quantum Materials Database", "slab": {"atoms": 64, "thickness_A": 18.6, "surface_cell": {"a": 6.57, "b": 6.57, "gamma": 90.0}}}, "values": {"mean_surface_energy_J_per_m2": null, "work_function_eV": null}, "ground_state": {"method": "r²SCAN", "program": "dft", "energy_above_hull_meV_per_atom": 1, "magnetic_order": "antiferromagnetic"}, "notes_on_the_results": {"notes": ["Those differ slightly, which adds to the error of any difference between the runs, and can by itself fail a check.", "The slab, or the cell that it's set against, may not have kept the crystal's state of spins and orbitals. So its figures are unreliable, and none is given as a value."], "on_the_method": {"known_error": "None applies, since it gives no value."}}, "run_times": {"this_property": ["The learned potential PET-OMat, first guess at the structure, which DFT may not use (32 atoms): 9 s on 4 vCPUs (Intel Xeon).", "The learned potential PET-OMat, screening and relaxations of candidate slabs, 4 runs: from 40 s (at most 96 atoms, 1 face) to 1.9 min (at most 128 atoms, 2 faces) on 16 vCPUs (AMD EPYC), summing to 5.0 min.", "r²SCAN relaxation in a fixed cell (96 atoms, 16 k-points, spin-polarised, cell with vacuum, 5 steps): 3.8 h on 16 vCPUs (Intel Xeon).", "r²SCAN relaxation in a fixed cell (96 atoms, 16 k-points, spin-polarised, cell with vacuum, 5 steps): 9.8 h on 32 vCPUs (Intel Xeon).", "r²SCAN single point, with its SCF unconverged, 2 runs (96 atoms, 36 k-points, spin-polarised, cell with vacuum): 2.4 to 4.7 h each on 32 vCPUs (Intel Xeon).", "r²SCAN single point, out of memory (96 atoms, 36 k-points, spin-polarised, cell with vacuum): 7 s on 32 vCPUs (Intel Xeon).", "r²SCAN relaxation in a fixed cell, with its SCF unconverged (96 atoms, 16 k-points, spin-polarised, cell with vacuum): 5.5 h on 16 vCPUs (Intel Xeon).", "r²SCAN single point, 8 runs (spin-polarised): from 76 s (32 atoms, 567 k-points) to 15 min (64 atoms, 81 k-points, cell with vacuum) on 16 vCPUs, summing to 65 min.", "r²SCAN relaxation in a fixed cell, 4 runs (64 atoms, spin-polarised, cell with vacuum): from 7.5 min (24 k-points, 6 steps) to 22 min (36 k-points, 7 steps) on 16 vCPUs (Intel Xeon), summing to 51 min.", "Together these used 723 vCPU-hours.", "These runs were for 6 cuts of its faces together."]}}